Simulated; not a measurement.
{"formula": "KBC9N3F5", "space_group": "P2_1/c", "property": "relaxed structure and formation energy", "method": {"name": "r²SCAN", "program": "dft", "known_error": "On compounds other than oxides and halides in our tests, it missed measured formation enthalpies by 0.06 eV per atom and volumes by 1.6% on average. Its competing phases and elements may have used any of our builds. Put on one zero, their energies agreed within 0.13 meV per atom in nine of ten, but about one magnetic run in fifty ended in another state."}, "notes": ["A learned potential took the relaxation's first steps, and DFT finished it. No distortion of lower symmetry was looked for, except any that an order of spins or orbitals brings, so the crystal may be unstable against one.", "The hull is built from a list of measured and predicted phases of these elements, in the same method. Most of those were relaxed by a learned potential and then loosely by DFT, which in a few left the potential's cell as it was.", "A label such as C1 counts that element's sites, in the structure's order.", "Our list of phases has no other structure of this formula, so none was compared.", "The gap in r²SCAN is typically 20 to 30% too narrow, by our tests."], "values": {"formation_energy_eV_per_atom": -0.539, "energy_above_hull_meV_per_atom": 623, "cohesive_energy_eV_per_atom": 5.5, "band_gap_eV": 4.36, "gap_is_direct": true, "least_direct_gap_eV": 4.36, "density_g_per_cm3": 1.74, "volume_Å3_per_atom": 14.81, "magnetic_order": "none", "dimensions_of_bonding": 3, "is_polar": false, "nearest_neighbours_Å": {"C–N": 1.15, "C–F": 1.33, "C–C": 1.38, "B–C": 1.59, "K–N": 2.85}, "neighbours": {"K": "6 N at 2.85 to 2.94 Å and 1 F at 2.86 Å", "B": "4 C (3 at 1.59 and 1 at 1.62 Å)", "C1, C2 and C3": "1 N at 1.15 Å and 1 B at 1.59 Å (N–C–B 175 to 179°)", "C4": "2 C at 1.39 Å (116° apart) and 1 B at 1.62 Å", "C5, C6, C7, C8 and C9": "1 F at 1.33 to 1.34 Å and 2 C at 1.38 to 1.39 Å", "N1, N2 and N3": "1 C at 1.15 Å and 2 K at 2.85 to 2.94 Å", "F1": "1 C at 1.33 Å and 1 K at 2.86 Å", "F2, F3, F4 and F5": "1 C at 1.33 to 1.34 Å"}, "lowest_mixture_of_other_formulas": [{"formula": "C", "share_of_atoms": 0.461}, {"formula": "KBF4", "space_group": "Pnma", "share_of_atoms": 0.316, "formation_energy_eV_per_atom": -3.254, "structure_is_from": "the Materials Project"}, {"formula": "N2", "space_group": "Pa-3", "share_of_atoms": 0.158, "formation_energy_eV_per_atom": -0.016, "structure_is_from": "the Materials Project"}, {"formula": "CF4", "space_group": "C2/c", "share_of_atoms": 0.066, "formation_energy_eV_per_atom": -2.006, "structure_is_from": "the Materials Project"}], "energy_above_that_mixture_meV_per_atom": 623}, "measured": ["Measured at 123 K: a = 11.894 Å, b = 12.782 Å, c = 7.546 Å and β = 103.98° (Landmann et al., Chemical Communications, 2015; COD 7116736). The relaxed volume is 1.1% larger. In the measured cell, the relaxed fractional coordinates put every atom within 0.07 Å of its measured place.", "Measured: volume 14.65 Å³/atom (123 K, diffraction)."], "structure": {"cell": {"a": 11.896, "b": 12.887, "c": 7.586, "beta": 104.49}, "sites": [["K", "4e", 0.0702, 0.1613, 0.0228], ["B", "4e", 0.2012, 0.5491, 0.0796], ["C", "4e", 0.1192, 0.6269, 0.1529], ["C", "4e", 0.1525, 0.543, 0.8649], ["C", "4e", 0.1812, 0.0633, 0.6544], ["C", "4e", 0.3357, 0.5847, 0.1508], ["C", "4e", 0.3833, 0.5947, 0.3371], ["C", "4e", 0.4108, 0.6044, 0.0409], ["C", "4e", 0.4296, 0.1387, 0.2023], ["C", "4e", 0.4733, 0.1302, 0.3887], ["C", "4e", 0.498, 0.622, 0.4123], ["N", "4e", 0.0596, 0.6825, 0.2072], ["N", "4e", 0.11, 0.5349, 0.7112], ["N", "4e", 0.1635, 0.1446, 0.7053], ["F", "4e", 0.3184, 0.1625, 0.1338], ["F", "4e", 0.3171, 0.5754, 0.4528], ["F", "4e", 0.3744, 0.5977, 0.8595], ["F", "4e", 0.4033, 0.1462, 0.4986], ["F", "4e", 0.4605, 0.1305, 0.908]], "relaxed_in": "r²SCAN", "before_relaxation": {"source": "a measured one from the Crystallography Open Database", "space_group": "P2_1/c", "cell": {"a": 11.894, "b": 12.782, "c": 7.546, "beta": 103.98}, "sites": [["K", "4e", 0.0741, 0.1605, 0.0237], ["B", "4e", 0.2009, 0.553, 0.0768], ["C", "4e", 0.1177, 0.6308, 0.1529], ["C", "4e", 0.1525, 0.547, 0.8601], ["C", "4e", 0.1816, 0.0616, 0.6519], ["C", "4e", 0.3356, 0.5887, 0.1476], ["C", "4e", 0.3837, 0.5978, 0.3333], ["C", "4e", 0.4116, 0.6075, 0.0378], ["C", "4e", 0.4291, 0.1376, 0.2068], ["C", "4e", 0.4723, 0.1304, 0.3919], ["C", "4e", 0.4986, 0.6224, 0.408], ["N", "4e", 0.0576, 0.6846, 0.2085], ["N", "4e", 0.111, 0.5383, 0.707], ["N", "4e", 0.1647, 0.1431, 0.7017], ["F", "4e", 0.3163, 0.1586, 0.138], ["F", "4e", 0.3164, 0.5794, 0.4509], ["F", "4e", 0.3751, 0.602, 0.8548], ["F", "4e", 0.4012, 0.1453, 0.5042], ["F", "4e", 0.46, 0.1298, 0.9102]]}}, "notes_on_the_results": {"notes": ["The formation energy is relative to bcc K, α-rhombohedral B, graphite, N₂ molecules and F₂ molecules.", "The relaxed crystal is itself among the listed phases, and the Materials Project or the COD lists a sample in its space group.", "No moments survive from a start with parallel spins.", "The band gap is direct, at Γ. The valence bands are as high at the zone-boundary point k = (0.5, 0, 0), to within 0.01 eV. Here k is in the reciprocal axes of the conventional cell."]}, "run_times": {"relaxation_and_ground_state": ["The learned potential PET-MAD, first guess at the structure, which DFT may not use (76 atoms): 28 s on 4 vCPUs (AMD EPYC).", "r²SCAN single point, 2 runs (76 atoms): 22 s (12 k-points, spin-polarised) and 27 s (45 k-points) on 16 vCPUs (AMD EPYC).", "r²SCAN relaxation (76 atoms, 12 k-points, 6 steps): 24 s on 16 vCPUs (AMD EPYC).", "r²SCAN single point with band energies, 2 runs (76 atoms, 12 k-points): 17 s (bands at 12 k-points) and 31 s (bands at 23 k-points) on 16 vCPUs (AMD EPYC).", "Together these used 34 vCPU-minutes."]}}